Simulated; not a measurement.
{"formula": "CuScW2O8", "space_group": "C2/c", "property": "refractive index and optical absorption", "method": {"name": "r²SCAN by independent particles, moved to HSE06's gap, without excitons, local fields, phonons or spin–orbit coupling", "program": "dft", "known_error": "In our tests on 54 crystals with direct gaps over 1.2 eV, it missed the refractive index measured below the gap by 3% on average, while Abbe numbers were about a quarter too high, and absorption near the edge was often only half the measured."}, "notes": ["If p, d or f levels of W form a band edge, spin–orbit coupling mixes them, which can brighten a weak or forbidden transition, though not one that parity forbids, and can shrink the spread between polarisations.", "The onsets share the error of HSE06's gap. In our tests on nine compounds of Cu with an early transition metal, HSE06 was usually too wide, by 0.3 eV on average, and in two such oxides of Ag it was within 0.25.", "Coordinates of k are in the reciprocal axes of the conventional cell.", "The remaining notes are on the crystal's structure and ground state.", "r²SCAN binds monovalent Cu in oxides too weakly against divalent Cu and the metal, by about 0.1 eV for each Cu atom in our test against measurement. So it makes Cu₂O unstable against CuO and Cu, though the real one is stable.", "r²SCAN puts Cu's and Ag's filled d levels too high, so such a compound's gap is typically 0.8 to 1.5 eV too narrow, and can close."], "caution": "Some of these results are doubtful; see the notes after them.", "values": {"refractive_index_at_long_wavelengths": 2.58, "electronic_permittivity": 6.67, "refractive_index_at_589_nm": 3.34, "refractive_index_at_589_nm_by_polarisation": {"at 33° from c": 3.03, "along b": 3.19, "at 34° from a": 3.77}, "birefringence_at_long_wavelengths": 0.313, "birefringence_at_589_nm": 0.737, "abbe_number": null, "onset_of_direct_absorption_at_1_per_μm_eV": 2.06, "onset_above_band_gap_eV": 0.18, "onset_of_direct_absorption_at_10_per_μm_eV": 2.2, "direct_absorption_at_589_nm_per_μm": 2.1, "efficiency_of_an_ideal_solar_cell_0.5_μm_thick_by_direct_absorption_percent": 19.1}, "structure": {"cell": {"a": 9.523, "b": 11.581, "c": 4.95, "beta": 91}, "sites": [["Cu", "4e", 0, 0.1609, 0.25], ["Sc", "4e", 0, 0.6629, 0.25], ["W", "8f", 0.2418, 0.0887, 0.7469], ["O", "8f", 0.1192, 0.1901, 0.6022], ["O", "8f", 0.127, 0.3196, 0.0966], ["O", "8f", 0.1436, 0.4439, 0.5654], ["O", "8f", 0.1417, 0.0501, 0.0588]], "relaxed_in": "r²SCAN", "starting_structure": "a calculated one from the Materials Project"}, "ground_state": {"method": "r²SCAN", "program": "dft", "energy_above_hull_meV_per_atom": 1, "magnetic_order": "none"}, "notes_on_the_results": {"notes": ["Every transition is moved up by 0.95 eV, which makes the least direct gap 2.04 eV, as in HSE06. The band gap in HSE06 is 1.88 eV, and without phonons nothing is absorbed between the two.", "The transition across r²SCAN's least direct gap, at a point near k = (0.72, 0, 0.19), is weak: its Kane energy 2|p|²/m is 0.06 eV, as a mean over polarisations. No transition at that point up to 3.0 eV higher has a mean Kane energy of 1 eV.", "Some polarisation reaches 1 per μm at 2.04 eV, and at 2.17 eV all of them do, a spread of 0.13 eV. The first polarisation lies at 41° from a and the last at 40° from c, 90° apart.", "Up to 9 eV, the mean ε₂, smoothed by 0.1 eV, has peaks of 7.4 at 2.7 eV and 6.5 at 6.2 eV.", "Light of 589 nm lies above the direct gap, so the index there is the real part of a complex one, which we haven't tested and which can change fast with the wavelength. The mean index rises by 0.2580 from 656 to 486 nm, for an Abbe number of 9.1, which doesn't count, since the crystal absorbs at or near those wavelengths.", "Sunlight (AM1.5G) offers 17.5 mA/cm² above the band gap of 1.88 eV, of which a film 500 nm thick on a mirror, with no reflection at its front, absorbs 13.2 by direct transitions. With only the radiative loss of a perfect absorber with that gap, a film's efficiency would be 19.1%."]}, "run_times": {"this_property": ["HSE06 single point with band energies (24 atoms, 54 k-points, bands at 8 k-points): 52 s on 16 vCPUs (AMD EPYC).", "r²SCAN single point with independent-particle optics (24 atoms, 120 k-points, 60-point k-mesh for the optics, 200 bands, k·p interpolation between the k-points): 50 s on 16 vCPUs (AMD EPYC).", "r²SCAN single point with independent-particle optics (24 atoms, 120 k-points, 1 k-point for the optics, 60 empty bands): 24 s on 16 vCPUs (AMD EPYC).", "Together these used 34 vCPU-minutes."]}}